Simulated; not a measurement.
{"formula": "K2Ag2TiS4", "space_group": "P4_2/mcm", "property": "relaxed structure and formation energy", "method": {"name": "r²SCAN+rVV10", "program": "dft"}, "notes": ["A learned potential took the relaxation's first steps, and DFT finished it. No distortion of lower symmetry was looked for, except any that an order of spins or orbitals brings, so the crystal may be unstable against one.", "The hull is built from a list of measured and predicted phases of these elements, in the same method. Most of those were relaxed by a learned potential and then loosely by DFT, which in a few left the potential's cell as it was.", "In our tests the cohesive energies of 22 transition metals missed by 0.4 eV per atom on average, and a compound carries its elements' errors in proportion.", "The formation energy is relative to bcc K, fcc Ag, ω-Ti (lower in r²SCAN+rVV10 than its usual form) and orthorhombic S₈.", "Our list of phases has no other structure of this formula, so none was compared.", "r²SCAN+rVV10 puts Cu's and Ag's filled d levels too high, so such a compound's gap is typically 0.6 to 1.1 eV too narrow, and can close."], "structure": {"cell": {"a": 5.862, "c": 12.872}, "sites": [["K", "4i", 0.2617, 0.2617, 0], ["Ag", "4e", 0, 0.5, 0.25], ["Ti", "2b", 0, 0, 0.25], ["S", "8o", 0.2183, 0.2183, 0.3599]], "relaxed_in": "r²SCAN+rVV10", "before_relaxation": {"source": "a calculated one from the Open Quantum Materials Database", "space_group": "P4_2/mcm", "cell": {"a": 5.944, "c": 13.101}, "sites": [["K", "4i", 0.2565, 0.2565, 0], ["Ag", "4e", 0, 0.5, 0.25], ["Ti", "2b", 0, 0, 0.25], ["S", "8o", 0.2166, 0.2166, 0.3585]]}}, "values": {"formation_energy_eV_per_atom": -1.125, "energy_above_hull_meV_per_atom": 0, "cohesive_energy_eV_per_atom": 3.95, "band_gap_eV": 1.67, "gap_is_direct": false, "least_direct_gap_eV": 1.91, "density_g_per_cm3": 3.53, "volume_Å3_per_atom": 24.57, "magnetic_order": "none", "dimensions_of_bonding": 3, "is_polar": false, "nearest_neighbours_Å": {"Ti–S": 2.3, "Ag–S": 2.52, "K–S": 3.35}, "neighbours": {"K": "8 S (4 at 3.35 and 4 at 3.55 Å) [KS₈ cube]", "Ag": "4 S at 2.52 Å and 2 Ti at 2.93 Å [AgS₄ tetrahedron, angles 98 to 119°]", "Ti": "4 S at 2.30 Å and 4 Ag at 2.93 Å [TiS₄ tetrahedron, angles 104 to 112°]", "S": "1 Ti at 2.30 Å, 2 Ag at 2.52 Å and 4 K (2 at 3.35 and 2 at 3.55 Å)"}, "shortest_distances_of_other_pairs_Å": {"K–Ag": 3.83, "K–Ti": 3.88, "K–K": 3.95}, "lowest_mixture_of_other_formulas": [{"formula": "K2TiS3", "space_group": "C2/c", "share_of_atoms": 0.499, "formation_energy_eV_per_atom": -1.601, "structure_is_from": "the Materials Project"}, {"formula": "KAg5S3", "space_group": "P-62c", "share_of_atoms": 0.4, "formation_energy_eV_per_atom": -0.383, "structure_is_from": "the Materials Project"}, {"formula": "KTi3S6", "space_group": "R-3", "share_of_atoms": 0.086, "formation_energy_eV_per_atom": -1.621, "structure_is_by_analogy": true}, {"formula": "K4Ti3S14", "space_group": "C2/c", "share_of_atoms": 0.015, "formation_energy_eV_per_atom": -1.174, "structure_is_from": "the Materials Project"}], "energy_above_that_mixture_meV_per_atom": -16}, "notes_on_the_results": {"notes": ["Through its 4 S, Ag shares edges with 2 Ti, and corners with 4 Ag (Ag–S–Ag 110°). Through its 4 S, Ti shares edges with 4 Ag. That count leaves out K.", "The relaxed crystal is itself among the listed phases, one from OQMD.", "No moments survive from a start with parallel spins.", "The band gap is indirect, from M to Γ. The least direct gap lies at M."], "on_the_method": {"known_error": "On compounds with a large volume per atom in our tests, it missed measured formation enthalpies by 0.06 eV per atom and volumes by 1.7% on average. Its competing phases and elements may have used any of our builds. Put on one zero, their energies agreed within 0.13 meV per atom in nine of ten, but about one magnetic run in fifty ended in another state."}}, "run_times": {"relaxation_and_ground_state": ["The learned potential PET-MAD, first guess at the structure, which DFT may not use (18 atoms): 16 s on 4 vCPUs (AMD EPYC).", "r²SCAN+rVV10 single point, 2 runs (18 atoms): 31 s (32 k-points, spin-polarised) and 33 s (100 k-points) on 4 vCPUs (Intel Xeon).", "r²SCAN+rVV10 relaxation (18 atoms, 32 k-points, 6 steps): 11 s on 16 vCPUs (Intel Xeon).", "r²SCAN+rVV10 single point with band energies (18 atoms, 32 k-points, bands at 25 k-points): 9 s on 16 vCPUs (Intel Xeon).", "r²SCAN+rVV10 single point with band energies (18 atoms, 32 k-points, bands at 6 k-points): 16 s on 4 vCPUs (Intel Xeon).", "Together these used 12 vCPU-minutes."]}}